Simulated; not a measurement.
{"formula": "Mg3MnRh3", "space_group": "R-3m", "property": "magnetic ground state among collinear orders", "method": {"name": "r²SCAN", "program": "dft", "known_error": "On metals of V to Ni other than oxides and halides in our tests, it told rightly whether a magnet has a net moment or is an antiferromagnet in 82 of 96, made strong magnets' net moments 14% too large on average, and gave moments to 13 of 22 that have no magnetic order. Its competing phases and elements may have used any of our builds. Put on one zero, their energies agreed within 0.13 meV per atom in nine of ten, but about one magnetic run in fifty ended in another state."}, "notes": ["The moments are spins alone, and a site's is that within a sphere whose radius is about 0.4 of its atom's shortest bond.", "Plain r²SCAN's moments in the antiferromagnetic metals that we tested were about right where the measured ones are large, but 1 to 2 μB too high where those are about 2 μB or less. Plain r²SCAN also gives moments, small or large, to many metals that have no magnetic order."], "caution": "Some of these results are doubtful; see the notes after them.", "structure": {"cell": {"a": 8.616, "c": 5.353}, "sites": [["Mg", "9d", 0.5, 0, 0.5], ["Mn", "3b", 0, 0, 0.5], ["Rh", "9e", 0.5, 0, 0]], "relaxed_in": "r²SCAN", "starting_structure": "a calculated one from the Alexandria database"}, "values": {"magnetic_order": "antiferromagnetic", "kind_of_order_is_decided_in_this_method": true, "net_moment_μB_per_formula_unit": 0.0, "site_moments_μB": {"Mn": [4.03, -4.03], "Rh": [0.08, -0.08, 0.0]}, "list_of_orders": [{"order": "the ground state's order (spins opposed in 1/3 of the Mn–Mn pairs at 5.28 Å)", "energy_meV_per_magnetic_atom": -10.7}, {"order": "spins opposed in half of the Mn–Mn pairs at 5.28 Å", "energy_meV_per_magnetic_atom": -7.6}, {"order": "parallel spins", "energy_meV_per_magnetic_atom": 0}, {"order": "spins opposed in 2/3 of the Mn–Mn pairs at 5.28 Å", "energy_meV_per_magnetic_atom": 4.5}, {"order": "spins opposed in all of the Mn–Mn pairs at 5.28 Å", "energy_meV_per_magnetic_atom": 46}]}, "ground_state": {"method": "r²SCAN", "program": "dft", "energy_above_hull_meV_per_atom": 51}, "notes_on_the_results": {"notes": ["By their coarse meshes of k-points, the list's energies can be several meV off.", "Spins are opposed in 1/3 of the Mn–Mn pairs at 5.28 Å and in all at 5.35 Å. The spins form alternating (101) layers, 4.3 Å apart.", "This is the lowest state found from five collinear starts. The list's distances and energies, per Mn, are from rougher runs with fewer k-points, on the structure relaxed from parallel spins. With the two compared states relaxed and with the full k-points, this state lies 9.1 meV per Mn below parallel spins.", "By our own fit to the orders' energies, the couplings compete. So a non-collinear order, which this search leaves out, is likely to be lower."]}}